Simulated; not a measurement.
{"film": "amorphous In–Ga–Zn oxide (In:Ga:Zn = 1:2:1)", "defect": "an oxygen vacancy", "method": "Plane-wave PAW DFT in VASP 6.6.1, with the potentials In_d, Ga_d_GW, Zn, O and H, at 450 eV, in a periodic amorphous cell of about 72 metal atoms, made self-consistent at the one k-point (¼, ¼, ¼). Each run begins with a rough one in PBEsol, which in a charged cell gives a BRMIX warning, as it starts from neutral atoms. Every run is a single point at a structure that r²SCAN relaxed in our DFT code, in a cell that a learned potential had quenched. A defect's structure is a minimum from a search about one site. It needn't be the lowest there, nor its charge the stable one. The cell has one defect for about 100 O, and a uniform background cancels any charge. Its O are matched to the perfect film's by the least movement, which also names any vacant site, and a distance from the defect is from the nearest of that site and its H. The O K edge is the absorption of X-rays by one O's 1s electron, in the dipole approximation, as the mean of three polarisations. The cell is made self-consistent, without spin, with a whole 1s electron or half of one taken from that O and from the cell, in the meta-GGA r²SCAN or LAK. With that density held, the empty levels are found at four special k-points. A line's energy is its level, plus the cost in total energy of the whole hole in the same functional, plus one constant for each method, which puts crystalline ZnO's highest peak at 537.6 eV, the median of seven published spectra, which span 1.1 eV. Lines are Gaussians, 1 eV wide at half height, and there are no vibrations or excitations of a second electron. Everything is for 528 to 548 eV. The edge is where the cross-section first reaches 0.25 Mb, the mean energy is weighted by it, and a peak is a maximum that stands out by 3% of the highest. An initial-state shift is the depth of r²SCAN's 1s level with no hole, less the mean in the perfect cell. For that, the levels of the half of the atoms that lie furthest from the defect are aligned with the perfect cell's. The O is the hydroxyl's, or at a vacancy the one within 4 Å whose level the vacancy changes most, up or down. It's compared with the O at the same site of the perfect film. A film's spectrum would be the mean over all its O. The initial-state shifts aren't corrected for the charged defect's periodic images or background. In, Ga and Zn count as bonded to O within 2.65, 2.35 and 2.5 Å, and to H within 2.45, 2.2 and 2.25, and H to O within 1.3.", "film's_making": "The film is modelled by 8 cubic, periodic and stoichiometric cells of 171 atoms, with no surface and no hydrogen of their own. A learned potential cooled each from a melt, at 10 K/ps from 1,900 to 700 K, at no pressure. r²SCAN relaxed the cells to zero pressure, though a cube keeps a shear stress of about 1 GPa, and aged them: it put a vacancy (neutral, and +2) or a proton at each O, or a hydride beside each metal atom, relaxed, undid that and relaxed again, and kept any form that was over 0.04 eV lower with no O–O or metal–metal bond. A wider search can still find lower ones. A sputtered or ALD film isn't made so, and its structure may differ.", "known_errors": "At three sites in r²SCAN with a whole hole, a 3×3×3 mesh in place of the four k-points changed the cross-section by 1% on average, and moved the edge and peaks by at most 0.1 eV, though a faint peak can come or go. No larger cell was tried, and no second code has repeated a spectrum.", "lab_check": "Six measured peaks of crystalline β-Ga₂O₃, In₂O₃ and Mg(OH)₂ were compared with our nearest ones. On the scale that we had fixed beforehand, from the highest peaks of ZnO and MgO, r²SCAN's with a whole hole were 1.0 eV off on average, or 30% of the peaks' spacing, which misses our bar of 15%. That matched different peaks of MgO, so after seeing the spectra we set the scale here on ZnO alone. On it the miss is 0.5 eV (15%) with a whole hole in either functional, which is no fresh test. Half a hole does as well on the oxides, but gives no separate first peak in the hydroxide. The heights weren't checked, and we found no measured spectrum of a film like these or of a defect.", "series": "O K edges: oxygen vacancies in amorphous In–Ga–Zn oxide (In:Ga:Zn = 1:2:1)", "cell": {"name": "cell 2, site 124", "atoms_with_no_defect": "In18 Ga36 Zn18 O99", "side_Å": 12.88, "film's_density_g/cm³": 5.66}, "charge": "+2", "metals_about_the_vacant_site_in_the_perfect_film": "Ga2Zn", "atoms_within_4_Å_of_the_defect_or_described_below,_by_their_numbers_in_this_cell,_xyz_in_Å": "the vacant site: 0.00 0.00 0.00; Zn 64: 1.35 -0.46 -1.56; O 120: 2.51 -0.64 -0.07; Ga 19: -2.27 -1.43 0.22; O 167: -1.56 -1.23 1.88; O 93: 1.06 1.21 2.27; O 84: 1.28 1.32 -2.17; O 97: 0.75 -2.69 0.81; Ga 47: 0.53 2.60 1.24; O 123: -2.92 0.32 -0.21; O 85: -0.94 2.93 0.30; O 105: -1.75 -2.40 -1.23; Ga 50: -2.51 1.99 0.56; Ga 43: -0.01 -2.12 2.50; O 91: 1.01 -2.10 -2.32; Ga 48: 2.46 -2.03 1.14; O 138: 2.23 2.60 0.38; O 99: -2.31 1.71 2.39; Ga 46: 2.65 2.28 -1.38", "about_this_form": ["A wider search in r²SCAN has since found a lower form at this site and charge.", "The film doesn't go back once this defect is undone, so its changes include a lasting rearrangement."], "O": "atom 105", "is": "the most changed O within 4 Å", "neighbours_(and_how_many_O_each_metal_has)": "Ga at 1.82 Å (4 O), In at 2.06 Å (4 O), In at 2.24 Å (5 O)", "from_the_defect_Å": 3.21, "in_the_perfect_film": "Ga at 1.84 Å (4 O), In at 2.14 Å (4 O), In at 2.26 Å (5 O)", "moved_from_there_Å": 0.29, "initial-state_shift_in_r²SCAN_eV": -0.48, "of_which_the_change_from_the_perfect_film_eV": -0.66, "absorption_in_the_perfect_film": {"cross-section_in_Mb_at_every_0.5_eV_from_528_eV": {"r²SCAN, whole hole": "0.00 0.00 0.00 0.00 0.00 0.00 0.02 0.08 0.23 0.50 0.88 1.05 0.84 0.71 0.74 0.87 0.99 1.03 1.00 0.95 0.90 0.81 0.67 0.55 0.45 0.40 0.38 0.33 0.30 0.28 0.26 0.27 0.28 0.29 0.28 0.27 0.26 0.26 0.28 0.29 0.32", "r²SCAN, half a hole": "0.00 0.00 0.00 0.00 0.00 0.01 0.04 0.12 0.22 0.41 0.75 0.93 0.83 0.74 0.73 0.83 1.00 1.14 1.21 1.24 1.27 1.17 0.97 0.78 0.66 0.59 0.50 0.44 0.39 0.36 0.35 0.35 0.35 0.33 0.32 0.30 0.29 0.30 0.31 0.33 0.35", "LAK, whole hole": "0.00 0.00 0.00 0.00 0.00 0.01 0.03 0.10 0.26 0.53 0.87 0.97 0.78 0.71 0.77 0.87 0.99 1.01 0.96 0.91 0.87 0.78 0.62 0.50 0.41 0.38 0.36 0.33 0.30 0.28 0.26 0.27 0.29 0.29 0.28 0.26 0.26 0.26 0.27 0.28 0.31"}, "peaks_in_eV_(and_Mb)": {"r²SCAN, whole hole": "533.4 (1.05), 536.4 (1.03)", "r²SCAN, half a hole": "533.5 (0.93), 537.9 (1.27)", "LAK, whole hole": "533.3 (0.98), 536.3 (1.02), 544.3 (0.29)"}, "edge_eV": {"r²SCAN, whole hole": 532.05, "r²SCAN, half a hole": 532.12, "LAK, whole hole": 531.98}, "mean_energy_eV": {"r²SCAN, whole hole": 538.06, "r²SCAN, half a hole": 538.41, "LAK, whole hole": 538.03}}, "absorption_with_the_defect": {"cross-section_in_Mb_at_every_0.5_eV_from_528_eV": {"r²SCAN, whole hole": "0.00 0.00 0.00 0.00 0.00 0.01 0.06 0.21 0.45 0.71 0.78 0.59 0.52 0.60 0.73 0.80 0.77 0.82 0.94 0.94 0.86 0.81 0.70 0.57 0.54 0.51 0.44 0.38 0.34 0.33 0.33 0.33 0.32 0.33 0.35 0.36 0.36 0.36 0.33 0.35 0.39", "r²SCAN, half a hole": "0.00 0.00 0.00 0.00 0.01 0.04 0.11 0.21 0.40 0.68 0.73 0.56 0.52 0.62 0.73 0.79 0.80 0.93 1.06 1.05 1.06 1.07 0.94 0.81 0.76 0.65 0.53 0.47 0.44 0.44 0.43 0.39 0.39 0.40 0.40 0.41 0.41 0.38 0.38 0.42 0.45", "LAK, whole hole": "0.00 0.00 0.00 0.00 0.00 0.03 0.11 0.30 0.51 0.65 0.63 0.53 0.56 0.65 0.73 0.75 0.73 0.84 0.94 0.89 0.79 0.75 0.67 0.55 0.52 0.50 0.44 0.38 0.34 0.33 0.33 0.33 0.32 0.32 0.33 0.34 0.34 0.34 0.32 0.34 0.38"}, "peaks_in_eV_(and_Mb)": {"r²SCAN, whole hole": "532.8 (0.79), 535.5 (0.80), 537.2 (0.95), 546.1 (0.37)", "r²SCAN, half a hole": "532.8 (0.75), 538.3 (1.08)", "LAK, whole hole": "532.7 (0.67), 537.1 (0.94)"}, "edge_eV": {"r²SCAN, whole hole": 531.59, "r²SCAN, half a hole": 531.66, "LAK, whole hole": 531.4}, "mean_energy_eV": {"r²SCAN, whole hole": 538.51, "r²SCAN, half a hole": 538.8, "LAK, whole hole": 538.44}}, "change_from_the_perfect_film_eV": {"edge": {"r²SCAN, whole hole": -0.46, "r²SCAN, half a hole": -0.47, "LAK, whole hole": -0.58}, "mean energy": {"r²SCAN, whole hole": 0.45, "r²SCAN, half a hole": 0.39, "LAK, whole hole": 0.41}}, "run_times": ["r²SCAN ground state, with core levels and field gradients, in VASP, 2 runs (170 to 171 atoms): 584 to 745 s each on 16 vCPUs (AMD EPYC, Intel Xeon).", "r²SCAN single point with a core hole, and its absorption at that density, in VASP, 2 runs (170 to 171 atoms): 1,815 to 1,952 s each on 16 vCPUs (Intel Xeon).", "r²SCAN single point with half a core hole, and its absorption at that density, in VASP, 2 runs (170 to 171 atoms): 1,581 to 1,657 s each on 16 vCPUs (AMD EPYC, Intel Xeon).", "LAK single point with a core hole, and its absorption at that density, in VASP, 2 runs (170 to 171 atoms): 1,694 to 2,330 s each on 16 vCPUs (AMD EPYC, Intel Xeon).", "LAK ground state, with core levels and field gradients, in VASP, 2 runs (170 to 171 atoms): 517 to 911 s each on 16 vCPUs (AMD EPYC, Intel Xeon)."]}